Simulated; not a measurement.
{"formula": "LuCuSn", "space_group": "P6_3/mmc", "property": "optical response and colour of a metal", "method": {"name": "r²SCAN", "program": "dft", "known_error": "In our tests on 21 metals, its reflectance near 633 nm missed the measured one by 4 percentage points in the median, but by 19 to 28 in copper, TiN and AuAl₂, and in an earlier test by 38 in VN."}, "notes": ["The spectrum is that of independent particles, without local fields or spin–orbit coupling. The free electrons' damping isn't calculated, but taken as 0.1 eV. The transitions between bands are smeared by 0.1 eV, and their lifetimes, which would smooth peaks and dips, are left out.", "A reflectance is a flat surface's at normal incidence, and the colour is that of its mirror reflection in daylight. They and ε are means over polarisations. The film is free-standing and has that mean ε, and the sunlight is AM1.5G. The sphere is far smaller than the wavelength, and a value for a range is a mean over photon energy. The dip is the lowest clear local minimum from 390 to 750 nm, and its place is only rough.", "r²SCAN puts the filled d bands of Cu too high, so any transitions from them begin too low, in a true metal by some tenths of an eV.", "The lowest plasmon is taken as the first energy at which ε₁ rises through zero with an ε₂ under 2, or under 5 if that zero is sharp. The strongest peak of energy loss can lie far higher. Over 8 eV ε₁ often grazes zero, so the plasmon can be many eV wide, and another zero could have counted. Its energy hasn't been tested against measurement.", "The remaining notes are on the crystal's structure and ground state.", "A real form can lie above another if it is made at high pressure or temperature. DFT can also misrank two forms, as r²SCAN puts rutile above anatase, and hcp Co above bcc."], "values": {"unscreened_plasma_energy_of_free_electrons_eV": 3.69, "least_unscreened_plasma_energy_over_polarisations_eV": 2.58, "polarisation_of_plasmon_and_onset": "across c", "lowest_plasmon_eV": 14.29, "interband_onset_eV": null, "reflectance_percent": {"450 nm": 36, "550 nm": 52, "633 nm": 64, "650 nm": 64}, "permittivity_at_633_nm": {"ε1": -5.8, "ε2": 19}, "dip_in_reflectance": {"wavelength_nm": 460, "reflectance_percent": 36}, "interband_ε2": {"0.5 eV": 13, "0.75 eV": 35, "1 eV": 49, "1.25 eV": 25, "1.5 eV": 21, "2 eV": 17, "3 eV": 11, "5 eV": 9.5}, "plasmonic_quality_−ε1/ε2_at_633_nm": 0.31, "colour_CIELAB": {"L*": 78, "a*": 6, "b*": 18, "C*": 19}, "sunlight_absorbed_by_an_opaque_piece_percent": 45, "daylight_through_a_10_nm_film_percent": 35, "width_of_hyperbolic_range_eV": 0.23, "absorption_of_a_small_sphere_in_water_um2_per_um3": {"400 to 700 nm": 19, "700 to 1350 nm": 4.9}, "mean_interband_ε2_from_800_to_2500_nm": 31}, "structure": {"cell": {"a": 4.444, "c": 7.197}, "sites": [["Lu", "2a", 0, 0, 0], ["Cu", "2c", "1/3", "2/3", 0.25], ["Sn", "2d", "1/3", "2/3", 0.75]], "relaxed_in": "r²SCAN", "starting_structure": "a calculated one from the Materials Project"}, "ground_state": {"method": "r²SCAN", "program": "dft", "energy_above_hull_meV_per_atom": 90, "magnetic_order": "none"}, "notes_on_the_results": {"notes": ["The free electrons' plasma energy is 3.69 eV (4.1 across c and 2.6 along c). The plasmon is given for light polarised across c, where the crystal conducts best. That polarisation's ε₁ first rises through zero at 0.79 eV, but with an ε₂ of 22 that is too damped to count as a plasmon. The lowest zero that is sharp, or has little loss, is the plasmon at 14.29 eV.", "Up to 8 eV, the mean ε₂ of the transitions between bands has local peaks of 59 at 0.9 eV and 13 at 4.4 eV. For light polarised across c, the ε₂ of the transitions between bands is already over 1 at 0.3 eV, the lowest energy that is looked at, so no onset is given. A clear window, in which it stays under 1 just above the plasmon, is looked for only where the plasmon lies under 5 eV.", "At 633 nm, by axis, ε is −2.0 + 23i across c and −14 + 9.7i along c. Depending on the polarisation, it reflects 58% across c and 75% along c, a contrast of 18 points by the unrounded values.", "Between 0.5 and 5 eV, a small sphere of it in water absorbs with its most prominent peak at 2.40 eV, where its cross-section for each volume is 28 μm² per μm³ and ε is −2.3 + 6.1i for the polarisation that absorbs most. By 5 eV that cross-section has risen further, to 55. The sphere's plasmon needs ε₁ near −3.5 and a small ε₂.", "From 0.39 eV to 0.62 eV the crystal is hyperbolic: ε₁ is negative for one polarisation and positive for another, and in both larger in size than ε₂. The loss matters least at 0.45 eV, where ε is −63 + 33i across c and 38 + 20i along c. Its lower end is set by the positive ε₁, and just beyond it ε is 23 + 23i along c. Its upper end is set by the negative ε₁, and just beyond it ε is −18 + 18i across c.", "The remaining notes are on the crystal's structure and ground state.", "The crystal lies 90 meV per atom above another structure of this formula, one built by analogy with a form of LuAuSn, in space group F-43m."]}, "run_times": {"this_property": ["r²SCAN single point with independent-particle optics (6 atoms, 600 k-points, 105 bands, k·p interpolation between the k-points): 57 s on 4 vCPUs (AMD EPYC)."]}}